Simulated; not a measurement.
{"formula": "TaCoPd2", "space_group": "Amm2", "property": "magnetic ground state among collinear orders", "method": {"name": "r²SCAN", "program": "dft", "known_error": "On metals of V to Ni other than oxides and halides in our tests, it told rightly whether a magnet has a net moment or is an antiferromagnet in 82 of 96, made strong magnets' net moments 14% too large on average, and gave moments to 13 of 22 that have no magnetic order. Its competing phases and elements may have used any of our builds. Put on one zero, their energies agreed within 0.13 meV per atom in nine of ten, but about one magnetic run in fifty ended in another state."}, "notes": ["The moments are spins alone, and a site's is that within a sphere whose radius is about 0.4 of its atom's shortest bond.", "A label such as Ta1 counts that element's sites, in the structure's order.", "The values with spin–orbit coupling rest on a further run, with no atom moved and the spins started along c. All the others leave it out.", "r²SCAN puts the magnetic metals Cr, Fe and Co too low in energy beside many of their compounds, so one that has been made can seem unstable, most of all where that element is among its competing phases.", "Plain r²SCAN's moments in the antiferromagnetic metals that we tested were about right where the measured ones are large, but 1 to 2 μB too high where those are about 2 μB or less. Plain r²SCAN also gives moments, small or large, to many metals that have no magnetic order."], "caution": "Some of these results are doubtful; see the notes after them.", "structure": {"cell": {"a": 4.45, "b": 5.451, "c": 9.444}, "sites": [["Ta", "2a", 0, 0, 0], ["Ta", "2b", 0.5, 0, 0.3297], ["Co", "4d", 0, 0.2528, 0.2479], ["Pd", "2a", 0, 0, 0.4963], ["Pd", "2b", 0.5, 0, 0.8309], ["Pd", "4e", 0.5, 0.2509, 0.5869]], "relaxed_in": "r²SCAN", "starting_structure": "a guess, made by putting other elements into another crystal's structure, and relaxing or resizing it with learned potentials"}, "values": {"magnetic_order": "antiferromagnetic", "kind_of_order_is_decided_in_this_method": true, "net_moment_μB_per_formula_unit": 0.0, "site_moments_μB": {"Ta1": [0.06, -0.06], "Ta2": [0.04, -0.04], "Co": [1.51, -1.51, 1.48, -1.48], "Pd1": [0.04, -0.04], "Pd2": [0.05, -0.05], "Pd3": [0.07, -0.07, 0.03, -0.03]}, "with_spin_orbit": {"sizes_of_spin_moments_μB": {"Co": 1.49}}, "without_it_on_the_same_k_points": {"sizes_of_spin_moments_μB": {"Co": 1.5}}, "list_of_orders": [{"order": "the ground state's order (spins opposed in half of the Co–Co pairs at 2.71 Å, none at 4.48 Å and half at 4.72 Å)", "energy_meV_per_magnetic_atom": -18.2}, {"order": "spins opposed in none of the Co–Co pairs at 2.71 Å, none at 4.48 Å and all at 4.72 Å", "energy_meV_per_magnetic_atom": -18.2}, {"order": "parallel spins", "energy_meV_per_magnetic_atom": 0}, {"order": "spins opposed in all of the Co–Co pairs at 2.71 Å, all at 4.48 Å and all at 4.72 Å", "energy_meV_per_magnetic_atom": 4.7}]}, "ground_state": {"method": "r²SCAN", "program": "dft", "energy_above_hull_meV_per_atom": 108}, "notes_on_the_results": {"notes": ["By their coarse meshes of k-points, the list's energies can be several meV off.", "Spins are parallel out to 2.69 Å, and opposed in all of the Co–Co pairs at 2.76 Å. The spins form (011) layers 2.4 Å apart, two up and two down.", "This is the lowest state found from 13 collinear starts. The list's distances and energies, per Co, are from rougher runs with fewer k-points, on the structure relaxed from parallel spins. With the two compared states relaxed and with the full k-points, this state lies 24 meV per Co below parallel spins. The list leaves out further states, from +11.7 up."]}}